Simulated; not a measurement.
{"formula": "Sr4CoRuO8", "space_group": "Cmmm", "property": "altermagnetism and spin splitting", "method": {"name": "r²SCAN+U (U = 2.3 eV on Co)", "program": "dft", "known_error": "Its classing of a given order agreed with a second analysis for all 137 antiferromagnets in our tests, so it is as sure as the calculated order and structure."}, "notes": ["These values belong to the calculated collinear order, which may well not be the real one, and another order would have others.", "The remaining notes are on the crystal's structure and ground state.", "r²SCAN+U can choose the wrong magnetic order, or give one to a crystal that really has none."], "caution": "The crystal's structure or ground state is in some doubt; see the notes after the results.", "structure": {"cell": {"a": 5.569, "b": 12.38, "c": 5.567}, "sites": [["Sr", "4i", 0, 0.357, 0], ["Sr", "4j", 0, 0.1415, 0.5], ["Co", "2a", 0, 0, 0], ["Ru", "2c", 0.5, 0, 0.5], ["O", "4i", 0, 0.1567, 0], ["O", "4j", 0, 0.3391, 0.5], ["O", "8o", 0.2553, 0, 0.2553]], "relaxed_in": "r²SCAN+U (U = 2.3 eV on Co)", "starting_structure": "a guess, made by putting other elements into another crystal's structure, and relaxing or resizing it with learned potentials"}, "values": {"is_altermagnet": false, "largest_spin_moment_within_a_sphere_μB": 2.98}, "ground_state": {"method": "r²SCAN+U", "program": "dft", "energy_above_hull_meV_per_atom": 0, "magnetic_order": "antiferromagnetic", "kind_of_order_is_decided_in_this_method": false}, "notes_on_the_results": {"notes": ["In the calculated order, spins are parallel out to 5.57 Å, and opposed in all of the Co–Co pairs at 6.79 Å and in all of the Co–Ru pairs at 6.79 Å. The real crystal's pattern can be another.", "It isn't an altermagnet, since a translation takes one spin's atoms to the other's, which makes the two spins' bands the same at every k-point. None of the orders that were searched is one.", "The remaining notes are on the crystal's structure and ground state.", "The crystal has moments on Ru, which has no U, and in our tests on such compounds the gap in r²SCAN+U was typically a third of HSE06's.", "The ground state leaves out spin–orbit coupling, which is strong on Ru, and can change or remove the moments, and with them the order and any gap."]}}